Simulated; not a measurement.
{"formula": "HfRhPtGa", "space_group": "I-4m2", "property": "electric field gradients and quadrupole couplings", "method": {"name": "r²SCAN", "program": "dft", "known_error": "These runs use's own PAW data, which differ from the ground state's."}, "notes": ["The gradients are for atoms at rest. Vzz is the tensor's principal value of largest size. A coupling is the size of eQVzz/h, for the isotope's tabulated quadrupole moment Q (Stone, IAEA, INDC(NDS)-0833, 2021).", "Spin–orbit coupling is left out, which can move the gradients at and beside Hf and Pt. In our tests it moved some heavy elements' by next to nothing, and Bi's in Bi₂Se₃ by over half.", "We haven't compared a gradient at Pt with measurement, so the known error doesn't cover it."], "caution": "Some of these results are doubtful; see the notes after them.", "values": {"sites": {"Hf": {"Vzz_1e21_V_per_m2": -7.04, "asymmetry": 0.0, "isotope": "177Hf", "quadrupole_coupling_size_MHz": 573, "highest_NQR_line_MHz": 123}, "Rh": {"Vzz_1e21_V_per_m2": -4.51, "asymmetry": 0.0}, "Pt": {"Vzz_1e21_V_per_m2": -3.13, "asymmetry": 0.0, "Vzz_axis": "along c"}, "Ga": {"Vzz_1e21_V_per_m2": 2.29, "asymmetry": 0.0, "isotope": "69Ga", "quadrupole_coupling_size_MHz": 9.48, "highest_NQR_line_MHz": 4.74}}}, "structure": {"cell": {"a": 4.076, "c": 7.56}, "sites": [["Hf", "2a", 0, 0, 0], ["Rh", "2c", 0, 0.5, 0.25], ["Pt", "2d", 0, 0.5, 0.75], ["Ga", "2b", 0, 0, 0.5]], "relaxed_in": "r²SCAN", "starting_structure": "a calculated one from the Alexandria database"}, "ground_state": {"method": "r²SCAN", "program": "dft", "energy_above_hull_meV_per_atom": 53, "magnetic_order": "none"}, "notes_on_the_results": {"notes": ["By Löwdin's projections in the DFT code, Pt's d orbitals hold 8.88 electrons, and dxy + dx²−y² − (dxz + dyz)/2 − dz² is −0.04, with z along the axis of Vzz. These counts move charge from anions to cations, so they compare only between sites with like neighbours, and to about 0.03 electron. A positive imbalance makes Vzz more positive, but uneven p orbitals, which aren't counted, often outweigh it.", "The gradient at Pt is what is left of large parts that cancel.", "At Hf, Rh and Ga, a coarser mesh of k-points may change the gradient by up to a quarter, or by 0.04 × 10²¹ V/m² where it is small."]}, "run_times": {"this_property": ["r²SCAN single point with electric field gradients (4 atoms, 16,000 k-points): 1.8 min on 4 vCPUs (Intel Xeon).", "r²SCAN single point with electric field gradients on a coarser k-mesh as a check (4 atoms, 6,400 k-points): 25 s on 4 vCPUs (Intel Xeon).", "r²SCAN single point (4 atoms, 3,456 k-points): 31 s on 4 vCPUs (AMD EPYC).", "Together these used 11 vCPU-minutes."]}}